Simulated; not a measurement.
{"formula": "Rb6HgS4", "space_group": "P6_3mc", "property": "electronic permittivity and Born charges", "method": {"name": "HSE06 perturbation theory, with the ions held, on the structure from r²SCAN+rVV10", "program": "dft", "known_error": "In our tests of HSE06 on 19 crystals without moments, the electronic permittivity was typically 2% from the measured one, and at worst 35% too low."}, "notes": ["The indices and the reflectance, at normal incidence, hold well below the gap and above the vibrations, and the polarisability is by Clausius and Mossotti's relation. A single permittivity is a mean over directions, and the single index and the reflectance follow from the mean electronic permittivity. The principal indices are listed lowest first, and the birefringence is their spread.", "Tensors have x along a and y in the plane of a and b, and a Born tensor is that of the atom at its site's listed position, with a row for each direction of the field. An element's sites are numbered in the structure's order.", "The structure's stability wasn't tested in HSE06.", "The values leave out spin–orbit coupling.", "The remaining notes are on the crystal's structure and ground state.", "The gap in r²SCAN+rVV10 is typically 20 to 30% too narrow, by our tests."], "values": {"electronic_permittivity": 3.53, "refractive_index": 1.88, "principal_refractive_indices": [1.872, 1.872, 1.888], "birefringence": 0.016, "reflectance_below_the_gap": 0.093, "electronic_polarisability_Å3_per_formula_unit": 39.8, "electronic_permittivity_tensor": [[3.51, 0, 0], [0, 3.51, 0], [0, 0, 3.57]], "born_charges_e": [{"site": "Rb1", "mean": 1.11, "tensor": [[1.05, 0.16, -0.08], [0.16, 1.24, 0.05], [-0.17, 0.1, 1.04]]}, {"site": "Rb2", "mean": 1.11, "tensor": [[1.21, -0.28, -0.15], [-0.28, 0.89, 0.09], [-0.07, 0.04, 1.23]]}, {"site": "Hg", "mean": 1.95, "tensor": [[1.93, 0, 0], [0, 1.93, 0], [0, 0, 2.01]]}, {"site": "S1", "mean": -2.1, "tensor": [[-1.76, 0, 0], [0, -1.76, 0], [0, 0, -2.78]]}, {"site": "S2", "mean": -2.17, "tensor": [[-2.35, 0.17, -0.27], [0.17, -2.15, 0.16], [-0.24, 0.14, -2.01]]}]}, "structure": {"cell": {"a": 10.343, "c": 7.876}, "sites": [["Rb", "6c", 0.1488, 0.8512, 0], ["Rb", "6c", 0.4732, 0.5268, 0.3212], ["Hg", "2b", "1/3", "2/3", 0.6987], ["S", "2b", "1/3", "2/3", 0.0344], ["S", "6c", 0.1937, 0.8063, 0.5999]], "relaxed_in": "r²SCAN+rVV10", "starting_structure": "a calculated one from the Materials Project"}, "ground_state": {"method": "r²SCAN+rVV10", "program": "dft", "energy_above_hull_meV_per_atom": 0, "magnetic_order": "none"}, "run_times": {"this_property": ["HSE06 single point (22 atoms, 12 k-points): 45 s on 16 vCPUs (AMD EPYC).", "HSE06 DFPT permittivity and Born charges with their ground state (22 atoms, 12 k-points, further k-points of its own for the field's response): 2.1 min on 32 vCPUs (AMD EPYC).", "Together these used 81 vCPU-minutes."]}}